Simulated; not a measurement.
{"formula": "ZrSe2I2", "space_group": "C2/m", "property": "one free layer's structure and bands, and the energy to peel it off the crystal", "method": {"name": "r²SCAN+rVV10, with HSE06 for the gap that is marked so", "program": "dft", "known_error": "In our tests its exfoliation energies lay within the wide scatter of measurements for three crystals and 35% under the one measurement for a fourth, the gaps of 11 monolayers were on average a fifth narrower than tunnelling spectra give on a substrate (which itself narrows them), and the ionisation energies of three dichalcogenides were within 0.15 eV of the usual values on a substrate, so that with the narrow gaps their affinities came out 0.4 to 0.6 eV too large, while wide-gap BN's ionisation energy was 1.5 eV too small. Those tests were all without HSE06."}, "notes": ["Here k is in the reciprocal vectors of the layer's cell.", "The layer's other figures leave out spin–orbit coupling.", "The shortest contact between the crystal's layers is Se–Se.", "The layer was relaxed with about 14 Å of vacuum between its images, keeping its symmetry, and wasn't tested for distortions or unstable vibrations. Its cell is converged to about 0.3% by its stress, with any steps made between relaxations in fixed cells.", "The space group and the ground state are the bulk crystal's, as are the sizes of the errors in the later notes, though their warnings about the method hold for the layer too.", "The remaining notes are on the crystal's structure and ground state.", "The gap in r²SCAN+rVV10 is typically 20 to 30% too narrow, by our tests.", "With spin–orbit coupling a gap in r²SCAN+rVV10 is usually too narrow, so it needn't be nearer the real one than the gap without."], "caution": "Some of these results are doubtful; see the notes after them.", "values": {"exfoliation_energy_meV_per_Å2": 13.0, "exfoliation_energy_meV_per_atom": 60, "layer_band_gap_eV": 1.65, "layer_gap_is_direct": null, "layer_least_direct_gap_eV": 1.65, "layer_least_direct_gap_at": "a point near k = (0.32, −0.16)", "layer_band_gap_hse06_eV": 2.19, "layer_band_gap_with_spin_orbit_eV": 1.52, "layer_ionisation_energy_eV": 6.08, "layer_electron_affinity_eV": 4.43, "layer_magnetic_order": "none", "layer_thickness_between_outermost_nuclei_Å": 4.29, "layer_strain_when_freed_percent": {"least": -0.2, "greatest": 0.3}, "layer_spacing_in_the_crystal_Å": 7.01, "shortest_contact_between_layers_Å": 3.91}, "structure": {"free_layer": {"layer_group_in_its_standard_setting": "c2/m11", "cell": {"a": 7.316, "b": 7.346, "gamma": 119.86}, "columns": ["element", "x", "y", "height_Å"], "atoms": [["Zr", 0.1365, 0.2731, 0.0], ["Zr", 0.8635, 0.7269, 0.0], ["Se", 0.9855, 0.0, -2.143], ["Se", 0.7311, 0.0, -0.747], ["Se", 0.2689, 0.0, 0.747], ["Se", 0.0145, 0.0, 2.143], ["I", 0.1183, 0.59, -1.734], ["I", 0.5283, 0.41, -1.734], ["I", 0.4717, 0.59, 1.734], ["I", 0.8817, 0.41, 1.734]], "relaxed_in": "r²SCAN+rVV10"}, "bulk_crystal": {"cell": {"a": 7.294, "b": 12.768, "c": 7.494, "beta": 110.71}, "sites": [["Zr", "4g", 0, 0.1361, 0], ["Se", "4i", 0.1232, 0, 0.307], ["Se", "4i", 0.3096, 0, 0.1107], ["I", "8j", 0.237, 0.2043, 0.7556]], "relaxed_in": "r²SCAN+rVV10", "starting_structure": "a calculated one, made by putting other elements into a structure from the Materials Project or the Crystallography Open Database and relaxing it with the learned potential PET-OMat"}}, "ground_state": {"method": "r²SCAN+rVV10", "program": "dft", "energy_above_hull_meV_per_atom": 0, "magnetic_order": "none"}, "notes_on_the_results": {"notes": ["The layer's gap comes out indirect, with its valence top at a point near k = (0.35, −0.14) and its conduction bottom at a point near k = (0.25, −0.13), but by under 0.1 eV, too little for the method to settle.", "In HSE06, by the DFT code, at the same positions and without spin–orbit coupling, the layer's gap is 2.19 eV, direct or nearly so. The crystal's gap in HSE06 is 1.91 eV.", "In the DFT code's r²SCAN+rVV10, the layer's gap is 1.52 eV with spin–orbit coupling and 1.65 eV without."]}, "run_times": {"this_property": ["r²SCAN+rVV10 single point, 6 runs (10 atoms): from 13 s to 30 s (both of those: 4×4×4 k-mesh) on 4 vCPUs (Intel Xeon), summing to 1.9 min.", "r²SCAN+rVV10 single point, 2 runs (10 atoms, 4×4×4 k-mesh): 8 to 10 s each on 16 vCPUs (Intel Xeon).", "r²SCAN+rVV10 relaxation in a fixed cell, 4 runs (10 atoms, 16 k-points, cell with vacuum): from 6 s (4 steps) to 15 s (6 steps) on 16 vCPUs, summing to 41 s.", "r²SCAN+rVV10 single point with band energies, 6 runs (10 atoms, cell with vacuum): from 12 s (16 k-points, bands at 17 k-points) to 75 s (16 k-points, bands at 61 k-points) on 16 vCPUs (Intel Xeon), summing to 3.0 min.", "HSE06 single point with band energies (10 atoms, 12 k-points, bands at 3 k-points, cell with vacuum): 38 s on 32 vCPUs (Intel Xeon).", "HSE06 single point with band energies (10 atoms, 60 k-points, bands at 4 k-points): 68 s on 16 vCPUs (Intel Xeon).", "r²SCAN+rVV10+SOC single point with band energies, 2 runs (10 atoms, 9 k-points, cell with vacuum): 22 s (bands at 12 k-points) and 51 s (with a search for the band edges over many further k-points) on 16 vCPUs (Intel Xeon).", "Together these used 2.2 vCPU-hours."]}}